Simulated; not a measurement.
{"formula": "K2CdUS4", "space_group": "P2/m", "property": "magnetic ordering temperature, exchange couplings and magnons", "method": {"name": "r²SCAN+rVV10 fit to collinear orders' energies, with a classical Monte Carlo", "program": "The DFT code and UppASD 6.0.2", "known_error": "Our tests had too few crystals with such spins to give its error."}, "notes": ["These values belong to the calculated collinear order, which may well not be the real one, and another order would have others.", "The couplings are from the energies of collinear orders, with the relaxed crystal held. 16 runs were made, in cells of up to 32 atoms. The k-meshes have 24 to 48 points.", "The Curie–Weiss temperature is much rougher than an ordering temperature, and can have the wrong sign where couplings compete.", "With the same couplings, quantum spins S would have mean-field and Curie–Weiss temperatures (S + 1)/S times as large as these classical ones.", "The remaining notes are on the crystal's structure and ground state.", "A partly filled 5f shell has several states in r²SCAN, and a calculation can end in one that is up to 0.1 eV per atom above the lowest, with another gap and another ranking of the magnetic orders.", "The ground state's moments on uranium are the spins alone, without the orbital moments that spin–orbit coupling brings. The real moments on uranium, and their order, may be quite different, or they may vanish.", "r²SCAN puts the filled 5f levels of uranium too high and the empty ones too low, so the real gap may be much wider than r²SCAN's.", "The ground state's two gaps alone don't show whether spin–orbit coupling has inverted the bands.", "With spin–orbit coupling a gap in r²SCAN+rVV10 is usually too narrow, unless the bands are inverted, so it needn't be nearer the real one than the gap without.", "r²SCAN+rVV10 can choose the wrong magnetic order, or give one to a crystal that really has none."], "caution": "Some of these results are doubtful; see the notes after them.", "structure": {"cell": {"a": 6.8, "b": 4.071, "c": 7.682, "beta": 108.54}, "sites": [["K", "1a", 0, 0, 0], ["K", "1e", 0.5, 0.5, 0], ["Cd", "1f", 0, 0.5, 0.5], ["U", "1g", 0.5, 0, 0.5], ["S", "2m", 0.2387, 0, 0.6996], ["S", "2n", 0.2721, 0.5, 0.2905]], "relaxed_in": "r²SCAN+rVV10", "starting_structure": "a calculated one from the Alexandria database"}, "values": {"curie_temperature_K": null}, "ground_state": {"method": "r²SCAN+rVV10", "program": "dft", "energy_above_hull_meV_per_atom": 24, "magnetic_order": "ferromagnetic", "kind_of_order_is_decided_in_this_method": false}, "notes_on_the_results": {"notes": ["Because of the f moments of U, none of the figures below is given as a value.", "They are fitted to E = −Σ J e·e over pairs of unit vectors, so a positive J favours parallel spins. There are 5 couplings, out to 8.1 Å, which take in those of longer bonds. Of the couplings, 4 are too small to tell from none, and taken as none. The fit misses the energies by 0.78 meV per spin, where those energies span 21 meV per spin. So large a misfit could hide weak couplings that matter, so the results are rough. The spins are U 2.0 μB, by the orders' net moments. Spin–orbit coupling is left out, and the functional describes the f moments of U badly, so what follows may be far from the truth.", "The chief couplings in meV, each with the first atom's number of such neighbours: U–U +10.0 (2 at 4.07 Å).", "All of one atom's couplings add up to: U +20.1 meV.", "In the model this order is stable against every small turn, so no spiral, canting or other order lies lower.", "In a classical Monte Carlo (UppASD) it orders at 2.4 K, against 78 K in mean field. Its couplings of over a twentieth of the strongest join the spins only into chains. The Monte Carlo's figure then rests on what little holds the order together, and on the shape of the sample that was simulated, so it isn't given as a value. Whether and where the real crystal orders would also depend on quantum fluctuations and on the anisotropy, which is left out. The Curie–Weiss temperature is +78 K for these classical spins.", "Magnons, by UppASD's linear spin-wave theory without anisotropy: their band is 40 meV wide, and some spins twist almost freely, at least in one direction, so no stiffness is given for the long waves.", "The remaining notes are on the crystal's structure and ground state.", "The magnetic order is undecided, since the lowest states are too close to rank with confidence."]}, "run_times": {"this_property": ["r²SCAN+rVV10 single point, 16 runs (spin-polarised): from 9 s (16 atoms, 48 k-points) to 37 s (32 atoms, 24 k-points) on 16 vCPUs, summing to 5.2 min.", "UppASD, classical Heisenberg Monte Carlo temperature scan with the model's ground state and spin waves (1 spin and 1 coupling per cell, supercells of some thousands of spins): 16 s on 16 vCPUs (Intel Xeon).", "Together these used 88 vCPU-minutes."]}}